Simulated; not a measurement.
{"step": "CHCHCHCHC* → CCHCHCHC* + H*", "face": "γ-TiAl(110)", "about": "Part of a network of reactions for the thermal atomic layer deposition of TiAl on itself. The slab was cut from the crystal at rev-vdW-DF2's lattice (a = 2.808, c = 4.064 Å), and is 8.4 Å thick, with its lowest 57% of atoms held and Al outermost. Its indices are those of the usual four-atom cell, whose a is √2 times that one. In rev-vdW-DF2 it had the lowest surface energy, by only 1 to 3%, of 8 endings of 5 low-index faces that aren't polar, each in its smallest cell, at chemical potentials midway between those of the film's equilibria with its two neighbouring solids. In rev-vdW-DF2's tests of this slab with Cl, CO and an adatom, a finer k-mesh than the energies' moved an energy of adsorption by up to 0.02 eV (1.3%), a wider cell (where the site was the same) by 0.02 eV (1.4%), and more held layers by 0.09 eV (6.0%), where the percentages are of those energies' mean size. The film is taken to be this form of the crystal, though it may grow in another, or be amorphous. The clean slab has no moment in rev-vdW-DF2, but r²SCAN+rVV10 has a magnetic state that is 5 meV an atom lower, which isn't used.", "method": "Plane-wave PAW DFT in our DFT code. rev-vdW-DF2 made the structures and vibrations, from starts that learned potentials proposed, and r²SCAN+rVV10, optB88-vdW and RPBE are single points on those structures. optB88-vdW is close kin to rev-vdW-DF2, so their agreement shows little, and RPBE has no dispersion, so it binds large fragments too weakly. A star marks what is adsorbed. Each fragment is alone in its cell on a clean face, where a film that grows is crowded and rough. Energies are electronic, with no zero-point energy unless they say so. The slab is Al48Ti36, with its lowest 48 atoms held, in a cell of 1.37 nm² by 25 Å, with a dipole correction. Its k-mesh is 2×2 shifted for structures and 3×3 for energies, which are extrapolated from a Gaussian smearing of 0.2 eV. Each energy had a search for lower electronic states. rev-vdW-DF2's also tested for a magnet, and the other methods have spin only where it found one. Wavenumbers are with the slab held still, so by the reduced mass the stretch of a bond to one of its atoms is too low, by up to about half where that atom is much the lighter. Reactants and products are each at their lowest found, and apart, from runs that aren't among those timed here. Atoms count as bonded within 1.22 times the sum of their covalent radii plus 0.1 Å, and hollows of different stacking aren't told apart.", "search": "The learned potential PET-MAD began 18 scans and 40 guesses with the bonds half made, and refined the lowest, which it also tried at 24 other places. Another learned potential climbed from 32 copies of the lowest tops. DFT tried 1 of the lowest paths, and a lower one may exist. Moves between sites and conformers are taken to be faster than the step. One calculator jumped between all these structures, which is the likely cause of any warning on its trajectory's energy.", "known_errors": ["Against 15 barriers of small molecules on Ru, Rh, Ir and NiAl, derived from measurements (three are those of functionals that match molecular beams, one of them RPBE), the mean absolute error was 0.41 eV (46% of the mean size) in rev-vdW-DF2, 0.50 (55%) in r²SCAN+rVV10, 0.35 (39%) in optB88-vdW and 0.16 (18%) in RPBE. On average rev-vdW-DF2 put the 7 from the gas 0.56 eV (77%) too low, the 5 splittings on the surface 0.29 eV (31%) too low and the 3 recombinations 0.28 eV (22%) too high. In rev-vdW-DF2, 29 differences between them of over 0.2 eV (0.87 on average) were 58% off, and 86% had the right sign. So rev-vdW-DF2 missed our pass mark (0.2 eV and 25%, with differences under 50% off and 85% right in sign). RPBE met it. Trends between faces are barely tested. No measured case had a halogen, a precursor or a large ligand, or was on Mo or a silicide.", "A random 162 steps were searched again on PET-MAD alone, about three times as hard and from another seed. In rev-vdW-DF2 its top was over 0.1 eV lower (about 14% of a typical barrier) in 24, and that much higher in 11. Only 10 of the lower ones were converged saddles that lead to the products, and those were at most 0.5 eV lower.", "As a test of the program alone, VASP made r²SCAN+rVV10 single points on the same structures for 1099 steps of smaller fragments without spin. Its barriers differed from our DFT code's by a mean 0.004 eV (0.6% of their mean size), and by at most 0.03."], "outcome": "The top is a saddle that was converged on DFT's forces, with a negative curvature along its mode. DFT relaxations from its two sides gave the structures before and after it. Those could stop at 0.05 eV/Å, so either may be a shelf and no true minimum.", "top_above_the_reactants_eV": {"rev-vdW-DF2": 0.34, "r²SCAN+rVV10": 0.34, "optB88-vdW": 0.36, "RPBE": 0.38, "range": "0.04 eV, 11% of their mean size (0.02 eV without RPBE)"}, "reaction_energy_eV": {"rev-vdW-DF2": -0.49, "r²SCAN+rVV10": -0.54, "optB88-vdW": -0.51, "RPBE": -0.41, "range": "0.13 eV, 27% of their mean size (0.05 eV without RPBE)", "signs": "agree"}, "rates": {"about": "By transition-state theory, at kT/h over the highest in free energy of the top and the two sides, with no tunnelling, diffusion or count of equivalent paths. Where two fragments meet, a constant is per site, and is to be multiplied by both coverages. The adsorbate's atoms vibrate harmonically on a rigid slab, with imaginary modes and those under 50 cm⁻¹ raised to that, which understates the entropy of what is loosely bound.", "°C": [200, 300, 400], "forward": {"rev-vdW-DF2_zero_point_change_to_the_top_eV": -0.14, "rev-vdW-DF2_prefactor_over_the_top_at_300_°C_per_s": "5.5e+12", "log10_rate_constant_per_s": {"rev-vdW-DF2": [10.6, 11.0, 11.3], "r²SCAN+rVV10": [10.5, 10.9, 11.3], "optB88-vdW": [10.3, 10.8, 11.1], "RPBE": [10.1, 10.7, 11.0], "range": [0.5, 0.3, 0.3], "range_without_RPBE": [0.3, 0.2, 0.2]}}, "backward": {"rev-vdW-DF2_zero_point_change_to_the_top_eV": -0.03, "rev-vdW-DF2_prefactor_over_the_top_at_300_°C_per_s": "4.2e+12", "log10_rate_constant_per_s": {"rev-vdW-DF2": [4.1, 5.6, 6.7], "r²SCAN+rVV10": [3.5, 5.2, 6.3], "optB88-vdW": [3.6, 5.2, 6.4], "RPBE": [4.5, 6.0, 7.0], "range": [1.0, 0.8, 0.7], "range_without_RPBE": [0.6, 0.4, 0.4]}}}, "in_rev-vdW-DF2": {"apart": {"CHCHCHCHC*": "C to 2 Al and 2 Ti (×2); H to 1 Ti", "CCHCHCHC*": "C to 2 Al and 2 Ti (×2)", "H*": "H to 1 Al and 2 Ti"}, "along_the_path": {"before": {"eV_against_the_top_on_the_structures_mesh": -0.34, "parting_C8–H9_Å": 1.16, "bonded": "C to 2 Al and 2 Ti (×2); C to 1 Al; H to 1 Ti"}, "top": {"eV_against_the_top_on_the_structures_mesh": 0.0, "parting_C8–H9_Å": 1.58, "bonded": "C to 2 Al and 2 Ti (×2); C to 1 Al (×2); H to 1 Ti"}, "after": {"eV_against_the_top_on_the_structures_mesh": -0.84, "parting_C8–H9_Å": 2.79, "bonded": "C to 2 Al and 2 Ti (×2); C to 1 Al; H to 1 Al and 2 Ti"}}, "at_the_top": {"bonds_to_the_slab_Å": {"C1–Ti(s)": [2.04, 2.28], "C1–Al(s)": [2.09, 2.11], "C2–Al(s)": [2.47], "C6–Al(s)": [2.43], "C8–Al(s)": [2.14, 2.15], "C8–Ti(s)": [2.15, 2.18], "H9–Ti(s)": [1.79]}, "own_bonds_Å": {"C1–C2": 1.45, "C2–H3": 1.1, "C2–C4": 1.4, "C4–H5": 1.09, "C4–C6": 1.41, "C6–H7": 1.1, "C6–C8": 1.45}, "bader_charge_e": -3.86, "bader_charges_e": {"C1": -1.65, "C2": -0.17, "H3": 0.02, "C4": -0.04, "H5": 0.03, "C6": -0.2, "H7": 0.02, "C8": -1.44, "H9": -0.43}, "work_function_eV": {"clean": 4.29, "with_it": 4.03}, "d_band_centre_of_the_bonded_atoms_when_clean_eV": 1.13, "largest_move_of_a_slab_atom_Å": 0.19, "wavenumbers_cm-1": "937i 84 163 179 279 325 374 432 485 519 567 581 708 797 821 902 959 1066 1172 1203 1320 1401 1431 1600 2963 2967 3065", "structure_Å": "C1 0.00 0.00 0.33; C2 -0.26 0.24 1.74; H3 -0.29 -0.64 2.40; C4 -0.42 1.48 2.38; H5 -0.63 1.46 3.45; C6 -0.35 2.74 1.76; H7 -0.42 3.61 2.43; C8 -0.01 2.94 0.37; H9 -0.51 4.44 0.39; Ti(s) 0.03 -1.26 -1.26; Ti(s) 0.02 1.59 -1.30; Al(s) 2.09 0.07 0.06; Al(s) -2.07 0.05 0.08; Al(s) -2.13 2.88 0.12; Ti(s) 0.06 4.34 -1.30; Al(s) 2.12 2.94 0.05"}}, "run_times": ["a search for a fragment's poses with the learned potential PET-MAD (93 atoms): 1,518 s on 16 vCPUs (Intel Xeon).", "a search for a step's saddles with the learned potential PET-MAD (93 atoms): 451 s on 16 vCPUs (Intel Xeon).", "rev-vdW-DF2 search for a saddle and its ends in our DFT code, with the learned potential PET-MAD choosing the steps (93 atoms): 290 s on 16 vCPUs (AMD EPYC).", "rev-vdW-DF2 relaxation of a slab in our DFT code (84 atoms): 24 s on 16 vCPUs (AMD EPYC).", "rev-vdW-DF2 single point on a slab in our DFT code, with a search for lower electronic states, 3 runs (84 to 93 atoms): 22 to 956 s each on 16 vCPUs (AMD EPYC, Intel Xeon).", "r²SCAN+rVV10 single point on a slab in our DFT code, with a search for lower electronic states, 2 runs (84 to 93 atoms): 85 to 506 s each on 16 vCPUs (AMD EPYC, Intel Xeon).", "optB88-vdW single point on a slab in our DFT code, with a search for lower electronic states, 2 runs (84 to 93 atoms): 35 to 136 s each on 16 vCPUs (AMD EPYC, Intel Xeon).", "RPBE single point on a slab in our DFT code, with a search for lower electronic states, 2 runs (84 to 93 atoms): 26 to 105 s each on 16 vCPUs (AMD EPYC, Intel Xeon).", "searches for saddles and their ends with a learned potential, and not DFT (93 atoms): 7 s on one shared H100.", "rev-vdW-DF2 force constants of an adsorbate by finite differences in our DFT code, 2 runs (93 atoms): 378 to 1,173 s each on 16 vCPUs (AMD EPYC, Intel Xeon)."]}